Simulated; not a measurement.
{"formula": "CePd2GeSi", "space_group": "I4mm", "property": "orbital make-up of the electronic states", "method": {"name": "r²SCAN, with Löwdin's projections of the states", "program": "our DFT code", "known_error": "In our tests on 61 crystals, our DFT code and VASP agreed within 0.05 eV on a centre and 1 point on a share nine times in ten, but another choice of orbitals often changes a share by 10 to 60% of itself, and typically moves a centre by 0.1 eV, or by 0.3 for an early metal's d and 0.7 for a metal's p."}, "notes": ["Our DFT code projects the states on free atoms' orbitals, made orthogonal by Löwdin's method, and our own script averages over energy, so counts and shares are approximate.", "A shell's centre is the mean energy of the middle 80% of its filled states, over all its element's atoms, and its marks are the means around their 10% and 90% points. Its count includes its share of the bonds, so a formally empty shell has one too.", "Energies are from the Fermi level, and states are counted down to −12 eV, or −17 for Ce 5d, Ge 4s, Ge 4p and Si 3p. A shell may have gaps between its marks, so its centre is a mean and needn't be a level. Weight in a distant band can pull a mark far out, and the centre too.", "Densities of states are of both spins, and are converged to about 5%, except beside narrow peaks and in dips. Those at the Fermi level are averaged over about 0.1 eV, so beside a steep edge they take in its tail.", "The rest of the states lies in shells that aren't named, such as most elements' outer s, or in no orbital, as between the atoms. Most metals' empty p shells aren't projected on, so their neighbours' counts and shares take in part of that weight.", "The d shell of Ce is wide enough to take in part of the neighbours' states, so its weight in the filled states and at the Fermi level can be too high.", "These states are calculated without spin–orbit coupling, which would split Ce 4f.", "The remaining notes are on the crystal's structure and ground state.", "r²SCAN leaves the 4f electron of trivalent Ce at the Fermi level, which can make an insulator a metal. A partly filled 4f shell has several states in r²SCAN, and a calculation can end in one that is up to 0.1 eV per atom above the lowest.", "r²SCAN can give a metal moments that are too large, or that the real one lacks, and can choose the wrong order."], "structure": {"cell": {"a": 4.289, "c": 9.989}, "sites": [["Ce", "2a", 0, 0, 0], ["Pd", "4b", 0, 0.5, 0.2449], ["Ge", "2a", 0, 0, 0.3841], ["Si", "2a", 0, 0, 0.6258]], "relaxed_in": "r²SCAN", "starting_structure": "a calculated one from the Materials Project"}, "values": {"filled_shells": {"Ce 5d": {"electrons_per_atom": 2.2, "centre_eV": -2.52, "lower_mark_eV": -7.6, "upper_mark_eV": -0.3}, "Ce 4f": {"electrons_per_atom": 1.1, "centre_eV": -0.41, "lower_mark_eV": -2.0, "upper_mark_eV": -0.1}, "Pd 4d": {"electrons_per_atom": 9.2, "centre_eV": -3.58, "lower_mark_eV": -5.2, "upper_mark_eV": -1.7}, "Ge 4s": {"electrons_per_atom": 1.3, "centre_eV": -9.06, "lower_mark_eV": -10.3, "upper_mark_eV": -3.7}, "Ge 4p": {"electrons_per_atom": 2.9, "centre_eV": -3.13, "lower_mark_eV": -6.0, "upper_mark_eV": -0.5}, "Si 3p": {"electrons_per_atom": 2.8, "centre_eV": -3.38, "lower_mark_eV": -6.2, "upper_mark_eV": -0.6}}, "states_at_the_fermi_level_per_eV_per_atom": 0.6, "mean_states_per_eV_per_atom_in_ranges_from_the_fermi_level": {"−1.5 to 0 eV": 0.76, "−0.3 to 0 eV": 0.87, "0 to 0.3 eV": 0.54, "0 to 1.5 eV": 1.52}, "shares_at_the_fermi_level_percent": {"Ce 4f": 34, "Pd 4d": 19, "Ce 5d": 18, "Ge 4p": 11, "Si 3p": 10, "Ge 4s": 1, "the rest": 7}, "states_at_the_fermi_level_per_eV_per_atom_of_its_element": {"Ce 5d": 0.53, "Ce 4f": 1.0, "Pd 4d": 0.29, "Ge 4s": 0.044, "Ge 4p": 0.32, "Si 3p": 0.31}}, "ground_state": {"method": "r²SCAN", "program": "our DFT code", "energy_above_hull_meV_per_atom": 0, "magnetic_order": "antiferromagnetic"}, "notes_on_the_results": {"notes": ["Within 1.5 eV of the Fermi level the density of states, per eV and atom and averaged over about 0.1 eV, is highest (4.85) at +1.45 eV. Within 1.5 eV of the Fermi level it is lowest (0.45) at −1.00 eV."]}, "run_times": {"this_property": ["Our DFT code, r²SCAN single point with density of states (10 atoms, 9×9×9 k-mesh, 17×17×17 k-mesh for the density of states, spin-polarised): 13 min on 16 vCPUs (Intel Xeon)."]}}